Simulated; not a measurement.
{"formula": "AlRuF6", "space_group": "R-3", "property": "band gap and magnetic moments under pressure", "method": {"name": "r²SCAN, from cells of slightly less and more volume with the shape and atoms relaxed, at 0 K", "program": "dft", "known_error": "In our tests of r²SCAN on nine mostly stiff crystals without moments, the gap's dE/d ln V was on average 1.0 eV from the measured one and its dE/dP 7 meV per GPa, though a soft crystal's error per GPa can be many times that, and those tests say nothing of a magnet's slopes."}, "notes": ["The remaining notes are on the crystal's structure and ground state.", "r²SCAN can choose the wrong magnetic order, or give one to a crystal that really has none."], "caution": "Some of these results are doubtful; see the notes after them.", "structure": {"cell": {"a": 4.91, "c": 13.132}, "sites": [["Al", "3a", 0, 0, 0], ["Ru", "3b", 0, 0, 0.5], ["F", "18f", 0.0201, 0.3787, 0.7456]], "relaxed_in": "r²SCAN", "starting_structure": "a calculated one from the Alexandria database"}, "values": {"gap_slope_with_pressure_meV_per_GPa": null, "gap_slope_with_log_volume_eV": null, "least_direct_gap_slope_with_log_volume_eV": 0.11, "log_moment_slope_with_log_volume": 0.11, "hydrostatic_bulk_modulus_GPa": 43.9}, "ground_state": {"method": "r²SCAN", "program": "dft", "energy_above_hull_meV_per_atom": 43, "band_gap_eV": 0.9, "magnetic_order": "ferromagnetic", "kind_of_order_is_decided_in_this_method": false}, "notes_on_the_results": {"notes": ["With 2% less and more volume (steps of 0.02 in ln V), and the shape and atoms relaxed, in the same magnetic order, the pressure changes by +0.94 and −0.82 GPa, which is a bulk modulus of 43.9 GPa. Each 1% of volume changes a by 0.50% and c by 0.00%.", "The r²SCAN gap changes by −13 meV when squeezed and by −2 meV when stretched. Those make no single slope, as the bottom of the conduction bands moves to another k-point when squeezed. The squeezed side alone gives a dE/d ln V of 0.65 eV and the stretched side −0.12, and neither counts as a result.", "The least direct gap changes by −2 meV when squeezed and by +2 meV when stretched, so its dE/d ln V is 0.11 eV and its dE/dP is −2.4 meV per GPa.", "The integral of the spin density's size, which is 0.14 μB per atom, changes by −0.22% when squeezed and by +0.22% when stretched, so d ln m/d ln V is 0.11. The net moment doesn't change.", "A slope of under 1 eV in the volume is within the method's error, so even its sign is unsure.", "The remaining notes are on the crystal's structure and ground state.", "The magnetic order is undecided, since the lowest states are too close to rank with confidence.", "Without a U, the gap in r²SCAN of a compound with moments on an open d shell can be several times too narrow.", "The ground state leaves out spin–orbit coupling, which is strong on Ru, and can change or remove the moments, and with them the order and any gap."]}, "run_times": {"this_property": ["r²SCAN relaxation in a fixed cell, 5 runs (8 atoms, 432 k-points, spin-polarised): from 7 s (1 step) to 14 s (4 steps) on 16 vCPUs (AMD EPYC), summing to 52 s.", "r²SCAN single point with band energies, 2 runs (8 atoms, 432 k-points, spin-polarised): 15 s (bands at 42 k-points) and 15 s (bands at 41 k-points) on 4 vCPUs (AMD EPYC).", "r²SCAN single point with band energies (8 atoms, 432 k-points, bands at 42 k-points, spin-polarised): 5 s on 16 vCPUs (AMD EPYC).", "Together these used 17 vCPU-minutes."]}}